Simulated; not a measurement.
{"formula": "BaCaF5", "space_group": "Pmmm", "property": "magnetic ground state among collinear orders", "method": {"name": "r²SCAN", "program": "dft", "known_error": "On oxides and halides that come out as metals without a U in our tests, it told rightly whether a magnet has a net moment or is an antiferromagnet in 25 of 44, and gave moments to 32 of 38 that have no magnetic order. Its competing phases and elements may have used any of our builds. Put on one zero, their energies agreed within 0.13 meV per atom in nine of ten, but about one magnetic run in fifty ended in another state."}, "notes": ["The moments are spins alone, and a site's is that within a sphere whose radius is about 0.4 of its atom's shortest bond.", "A label such as F3 counts that element's sites, in the structure's order.", "r²SCAN can give a metal moments that are too large, or that the real one lacks, and can choose the wrong order."], "caution": "Some of these results are doubtful; see the notes after them.", "values": {"magnetic_order": "ferromagnetic", "kind_of_order_is_decided_in_this_method": false, "net_moment_μB_per_formula_unit": 1.0, "magnetisation_T": 0.11, "site_moments_μB": {"F3": 0.23, "F4": 0.17, "F2": 0.44}, "spin_polarisation_at_fermi_level_percent": -100, "whole_band_gap_of_the_insulating_spin_eV": 8.46, "list_of_orders_from_another_structure_or_filling": [{"order": "parallel spins", "energy_meV_per_magnetic_atom": 0}, {"order": "spins opposed in 21% of the F–F pairs at 4.05 Å and none at 6.14 Å", "energy_meV_per_magnetic_atom": 10.1}, {"order": "spins opposed in half of the F–F pairs at 4.05 Å and none at 6.14 Å (0.2 μB on only 3/5 of the F)", "energy_meV_per_magnetic_atom": 19.8}, {"order": "spins opposed in all of the F–F pairs at 4.05 Å and all at 6.14 Å (0.4 μB on only 1/5 of the F)", "energy_meV_per_magnetic_atom": 32}]}, "structure": {"cell": {"a": 4.06, "b": 6.116, "c": 8.207}, "sites": [["Ba", "1a", 0, 0, 0], ["Ba", "1c", 0, 0, 0.5], ["Ca", "2t", 0.5, 0.5, 0.2287], ["F", "2o", 0.5, 0.2848, 0], ["F", "2p", 0.5, 0.3376, 0.5], ["F", "2s", 0.5, 0, 0.2823], ["F", "4u", 0, 0.3017, 0.2492]], "relaxed_in": "r²SCAN", "starting_structure": "a calculated one from the Alexandria database"}, "ground_state": {"method": "r²SCAN", "program": "dft", "energy_above_hull_meV_per_atom": 63}, "notes_on_the_results": {"notes": ["By their coarse meshes of k-points, the list's energies can be several meV off.", "The runs in the list of orders had another structure, spin state or filling of the orbitals than the ground state, so their energies don't measure the coupling of its spins.", "The polarisation is averaged over about 0.1 eV, and is negative since it favours the minority spin.", "The crystal's relaxation began in space group P4/mmm with 7 atoms in the primitive cell, and didn't keep that symmetry.", "The magnetic order is undecided, since the lowest states are too close to rank with confidence. One of them has opposed spins and no net moment, and the values are for another.", "This is the lowest state found from eight collinear starts. The list's distances and energies, per magnetic atom, are from rougher runs with fewer k-points, on the structure to which parallel spins first relaxed. With the two compared states relaxed and with the full k-points, the best other state lies 1.2 meV per magnetic atom higher. The best other state turns over less often than the simplest orders do, as with two layers up and two down, or unevenly, as with one spin in four. Against parallel spins, the lowest of the simplest lies at +32 meV per magnetic atom in the rougher runs. The list leaves out further states, from +33 up. The atoms that count as magnetic here are 2/5 of the F.", "Parallel spins gain 32 meV per magnetic atom by a distortion that changes the crystal's symmetry, to which an opposed order led, and the comparison allows for that.", "The ground state's Fermi level lies about 0.2 eV below a gap of about 0.6 eV, with 1 hole between them for every 14 atoms. It is a half-metal, with its gap in the majority spin. The crystal's carriers and moments are those of holes in its anions' p bands. A functional without exact exchange spreads such holes too far, and so can a hybrid on the same symmetric structure. A real crystal would probably trap them, on single anions or in bonds between two, and not be a magnetic metal."]}}